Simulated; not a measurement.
{"material": "amorphous Ge₄₂Se₃₉Te₁₉", "family": "selector and phase-change alloys", "design": {"base": "Ge", "second": "Te", "second_percent": 19, "third": "Se", "third_percent": 39, "fourth": null, "fourth_percent": 0}, "nominal_atomic_percent": {"Ge": 42.0, "Se": 39.0, "Te": 19.0}, "method": "One cell of this glass, which learned potentials quenched from the melt and DFT then relaxed. One cell's values scatter about the glass's. The melts were cooled under a load, which was chosen to bring six trial glasses near their measured densities. So fast a quench leaves more disorder than a real glass has, and the composition may really crystallise or unmix. VASP then calculated the cells in r²SCAN+rVV10 at one k-point, without spin. A cell counts as relaxed if no force is over 0.15 eV/Å. A learned potential proposes how the ions follow a strain or a field, and directions in which it slides are pinned. That can leave one cell's modulus a fifth too high. The moduli are Voigt's averages, an upper bound. Neighbours are counted within 0.4 Å of the sum of their covalent radii but not across four-membered rings, and their means are over the atoms. The mean bond length averages each kind of bond's median. The formation energy is from the elements' crystals and molecules, whose runs had their own cutoff and k-meshes, with no correction. The electrons' responses are plain r²SCAN's. The spectrum is of independent electrons on a finer mesh, with the empty bands raised by HSE06's shift. Tauc's line is fitted where α is 100,000 to 400,000 per cm. The index is at 1550 nm, from that spectrum alone. The index leaves out the defects' absorption, below the Tauc gap or under 0.25 eV in r²SCAN. A nearly gapless cell's index can be a fifth from the others'.", "check_against_measurements": {"summary": "Against measurements on chalcogenide films and glasses, this method's mean error, and its root-mean-square error in a change, were: density 3% low and 4% (32 cases, and 1 with no value); Young's modulus 14% low and 20% (32 cases); index 7% high and 11% (18 cases); dielectric constant κ 4% high and 24% (8 cases, and 2 with no value); Tauc gap 22% low and 29% (27 cases). Over amorphous materials of all sorts, they were 1% high and 2% for 50 bond lengths, and 1% high and 13% for 53 coordination numbers. Between like materials the Tauc gap did no better than predicting no change. There were too few cases to judge dielectric constant κ. No formation energy or thermal conductivity was compared.", "properties": {"density": {"bar": "met", "least_change_taken_as_resolved": "10%"}, "Young's modulus": {"bar": "missed, with an error in a change of 20%, against a bar of 13% and 44% for predicting no change", "least_change_taken_as_resolved": "22%"}, "refractive index": {"bar": "missed, with an error in a change of 11%, against a bar of 3.5% and 22% for predicting no change", "least_change_taken_as_resolved": "13%"}, "mean bond length": {"bar": "missed, with an error in a change of 2.7% among films, against a bar of 2% and 22% for predicting no change", "least_change_taken_as_resolved": "4%"}, "mean coordination number": {"bar": "missed, with an error in a change of 13% (15% among films), against a bar of 10% and 69% for predicting no change", "least_change_taken_as_resolved": "17%"}}, "failed": {"Tauc gap, between like materials": "an error in a change of 29%, against a bar of 9% and 24% for predicting no change"}}, "atoms_in_the_cell": {"Ge": 42, "Se": 39, "Te": 19}, "density_g_per_cm3": 4.843, "youngs_modulus_gpa": 25.681, "mean_coordination": 2.78, "mean_bond_length_angstrom": 2.499, "formation_energy_ev_per_atom": -0.093, "bulk_modulus_gpa": 17.767, "shear_modulus_gpa": 10.198, "failures": [], "structure_from_the_learned_potential": {"cubic_cell_side_angstrom": 14.213, "positions_angstrom": {"Ge": [[3.932, 1.097, 11.709], [12.204, 0.702, 8.091], [4.886, 10.256, 1.558], [6.551, 12.622, 3.579], [1.793, 7.561, 10.303], [13.269, 4.201, 7.804], [8.404, 10.132, 7.943], [12.184, 12.048, 11.69], [14.075, 0.886, 6.348], [8.85, 2.014, 13.798], [4.31, 13.683, 9.065], [5.895, 6.3, 7.15], [5.895, 12.761, 7.266], [5.731, 9.691, 5.904], [3.832, 2.521, 1.16], [6.115, 3.807, 4.389], [8.075, 13.11, 1.588], [8.019, 5.355, 4.507], [3.747, 9.176, 12.576], [7.118, 7.661, 10.68], [9.321, 8.502, 3.278], [3.074, 12.935, 0.445], [1.328, 3.353, 8.908], [9.596, 12.233, 8.604], [1.299, 11.674, 10.935], [1.314, 1.156, 3.115], [12.332, 2.922, 13.374], [1.867, 11.68, 6.817], [0.247, 1.712, 14.034], [9.03, 9.814, 5.523], [8.962, 2.441, 3.045], [11.29, 3.386, 11.021], [12.875, 9.671, 0.937], [2.41, 4.544, 5.79], [9.112, 9.455, 0.926], [1.752, 9.57, 0.243], [12.553, 8.997, 4.328], [0.858, 6.092, 13.359], [10.432, 6.129, 14.171], [7.101, 8.469, 13.774], [9.355, 0.009, 11.243], [12.995, 6.202, 10.813]], "Se": [[13.975, 8.011, 11.993], [11.561, 12.769, 7.322], [4.019, 11.651, 5.722], [6.421, 9.696, 11.796], [0.234, 4.431, 11.378], [2.678, 10.938, 2.177], [6.5, 10.156, 3.228], [9.991, 4.058, 4.426], [9.463, 11.676, 0.245], [2.865, 9.846, 10.212], [12.659, 6.452, 8.478], [3.953, 0.386, 2.19], [4.719, 13.071, 11.361], [11.338, 7.19, 3.376], [14.202, 11.134, 13.841], [12.149, 10.845, 2.86], [4.433, 7.573, 5.788], [5.375, 6.556, 9.47], [0.078, 14.118, 1.367], [9.88, 11.589, 10.903], [1.532, 3.275, 1.165], [10.982, 1.044, 14.213], [10.779, 5.9, 11.641], [8.221, 6.485, 6.586], [7.679, 6.861, 2.743], [1.851, 13.139, 8.771], [4.999, 8.036, 0.739], [11.061, 8.71, 13.813], [5.445, 11.886, 0.014], [0.265, 8.005, 1.511], [7.451, 6.374, 12.689], [13.395, 10.892, 9.969], [7.229, 0.337, 14.078], [8.489, 3.774, 1.105], [2.194, 5.446, 8.076], [6.12, 10.563, 8.52], [4.373, 1.847, 9.503], [6.95, 1.645, 4.015], [3.288, 6.787, 12.163]], "Te": [[13.722, 4.762, 5.196], [2.256, 1.874, 6.491], [12.197, 0.498, 10.716], [0.29, 12.885, 5.026], [4.952, 3.014, 13.104], [12.977, 2.227, 4.341], [11.444, 9.515, 6.577], [8.187, 0.144, 8.776], [4.417, 4.611, 2.625], [9.319, 8.163, 9.422], [8.631, 2.939, 11.415], [0.87, 8.477, 4.749], [8.817, 12.421, 5.061], [1.353, 0.904, 11.827], [0.901, 9.299, 7.377], [12.621, 4.871, 0.88], [5.307, 3.756, 6.818], [10.895, 2.897, 7.749], [10.199, 0.159, 2.866]]}}, "structure_relaxed_by_dft": {"cubic_cell_side_angstrom": 14.314, "positions_angstrom": {"Ge": [[3.865, 1.097, 11.784], [12.253, 0.639, 8.112], [4.943, 10.397, 1.525], [6.642, 12.791, 3.672], [1.768, 7.586, 10.245], [13.229, 4.11, 8.061], [8.473, 10.108, 7.984], [12.289, 12.076, 11.741], [14.138, 0.881, 6.338], [8.984, 2.034, 13.837], [4.319, 13.78, 9.096], [6.009, 6.362, 7.227], [5.983, 12.895, 7.279], [5.724, 9.768, 6.006], [3.85, 2.502, 1.165], [6.13, 3.9, 4.414], [8.26, 13.373, 1.784], [8.031, 5.455, 4.503], [3.745, 9.331, 12.549], [7.238, 7.713, 10.792], [9.325, 8.555, 3.283], [3.171, 12.984, 0.271], [1.313, 3.179, 9.04], [9.721, 12.214, 8.583], [1.37, 11.614, 10.985], [1.358, 1.197, 3.1], [12.434, 2.873, 13.491], [1.831, 11.752, 6.85], [0.205, 1.644, 14.197], [9.089, 9.797, 5.551], [9.049, 2.596, 2.956], [11.478, 3.438, 11.133], [12.863, 9.867, 0.942], [2.375, 4.575, 5.903], [9.141, 9.635, 0.981], [1.705, 9.541, 0.21], [12.573, 9.189, 4.282], [1.162, 6.186, 13.383], [10.553, 6.143, 0.21], [7.164, 8.563, 13.917], [9.438, 14.234, 11.258], [13.108, 6.19, 11.056]], "Se": [[14.18, 8.045, 12.112], [11.692, 12.789, 7.3], [4.006, 11.722, 5.805], [6.478, 9.739, 11.896], [0.365, 4.481, 11.546], [2.705, 11.066, 2.049], [6.506, 10.329, 3.247], [10.026, 4.198, 4.395], [9.476, 11.87, 0.325], [2.932, 9.834, 10.108], [12.678, 6.403, 8.732], [3.966, 0.337, 2.115], [4.815, 13.23, 11.4], [11.39, 7.318, 3.362], [14.298, 11.206, 13.911], [12.019, 11.03, 2.847], [4.46, 7.616, 5.95], [5.498, 6.64, 9.557], [14.298, 14.212, 1.486], [9.98, 11.573, 10.876], [1.525, 3.229, 1.184], [11.059, 0.954, 14.163], [10.907, 5.869, 11.952], [8.312, 6.586, 6.586], [7.673, 6.93, 2.701], [1.872, 13.184, 8.825], [5.009, 8.172, 0.694], [11.072, 8.871, 13.948], [5.563, 12.009, 14.303], [0.099, 8.188, 1.607], [7.582, 6.46, 12.825], [13.537, 10.938, 10.009], [7.299, 0.492, 0.077], [8.626, 3.908, 0.952], [2.247, 5.275, 8.25], [6.207, 10.691, 8.569], [4.17, 1.867, 9.546], [7.012, 1.788, 3.933], [3.365, 6.873, 12.106]], "Te": [[13.833, 4.822, 5.473], [2.237, 1.873, 6.556], [12.243, 0.445, 10.746], [0.284, 12.935, 5.021], [4.922, 3.009, 13.18], [13.136, 2.367, 4.359], [11.497, 9.447, 6.597], [8.281, 0.035, 8.765], [4.349, 4.61, 2.661], [9.418, 8.147, 9.518], [8.795, 2.88, 11.398], [0.803, 8.747, 4.64], [8.92, 12.376, 5.09], [1.302, 0.788, 11.979], [0.882, 9.363, 7.33], [12.704, 4.753, 0.989], [5.452, 3.819, 6.9], [10.884, 2.808, 7.686], [10.24, 0.326, 3.174]]}}, "run_times": ["melt and quench on a learned NEP in LAMMPS, and an anneal on PET-MAD-S 1.6, 6 runs (100 atoms): 1,063 to 1,126 s each on 4 vCPUs (AMD EPYC).", "r²SCAN+rVV10 relaxation in VASP, 6 runs (100 atoms): 331 to 1,011 s each on 16 vCPUs (AMD EPYC, Intel Xeon).", "r²SCAN response to a field in VASP, 4 runs (100 atoms): 1,503 to 3,756 s each on 16 vCPUs (AMD EPYC, Intel Xeon).", "r²SCAN+rVV10 force constants in VASP, 4 runs (100 atoms): 411 to 1,056 s each on 16 vCPUs (AMD EPYC).", "r²SCAN+rVV10 elastic constants in VASP, 6 runs (100 atoms): 760 to 1,087 s each on 16 vCPUs (AMD EPYC, Intel Xeon).", "HSE06 levels in VASP, 4 runs (100 atoms): 165 to 716 s each on 16 vCPUs (AMD EPYC, Intel Xeon).", "r²SCAN optical spectrum in VASP, 4 runs (100 atoms): 365 to 842 s each on 16 vCPUs (AMD EPYC, Intel Xeon)."]}